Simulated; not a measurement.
{"property": "XPS core-level shifts at a defect", "host": "zinc-blende InP", "formula": "InP", "space_group": "F-43m", "defect": "C on a site of P next to an interstitial H", "symbol": "C_P–H_i(0)", "charge": 0, "series": ["Core-level shifts of C in zinc-blende InP", "Core-level shifts of the host's atoms around a guest on a site of P next to an interstitial H in zinc-blende InP"], "method": "Every value is calculated by DFT, and not measured, in the plane-wave PAW program VASP 6.6.1. The cell has 216 sites, on a lattice from r²SCAN in our DFT code, with one mean-value k-point, a cutoff of 410 eV and the PAW files C, H, In and P_GW. The In that gets a hole has In_d instead, whose d shell is in the valence, both with the hole and without, but not in the relaxation or the table of atoms. The start is the lowest state of this charge in an earlier search of many sites, shapes and spins, in r²SCAN and HSE06. Its relaxation is in the meta-GGA r²SCAN, as a closed shell. That state's bonds, charges and core levels are used to choose at most three atoms, within 5.5 Å of the defect. On that structure, r²SCAN, the screened hybrid HSE06 and the GGA PBEsol give each one's binding energy as the difference of two total energies (ΔSCF), without and with a whole core hole. Its electron leaves the cell, the valence electrons relax, and the atoms and the other core electrons are held. The hole has no spin, and there is no spin–orbit coupling. Such an energy holds a constant of the PAW file, so only its shift is given, from a reference in the same supercell. Our own code aligns each cell with the perfect one by its far atoms' core levels, and takes out the potential of a charged defect's images, as Kumagai and Oba's point charges (Phys. Rev. B 89, 195205) in the crystal's calculated static permittivity. Bader charges are from critic2, with the smooth valence density summed in the whole density's basins, so they can differ from all-electron ones. The warm-ups start from neutral atoms' density, which in a charged cell draws a harmless warning from VASP's mixer (BRMIX).", "definitions": "A positive shift is to a higher binding energy. It's that between two peaks of one sample, with one Fermi level, in the limit of few defects. A defect that moves the Fermi level also moves all the peaks together, which isn't counted. A charged defect's own potential is counted, with no screening by free carriers or by a nearby defect of the other sign. The initial-state part is from the Kohn–Sham core level in the ground state, and the screening part is the rest, which is negative where the electrons screen the hole better than at the reference. The final state is the one that an SCF with a closed shell reached, and there are no satellites, widths or intensities. Few atoms lie beside a dilute defect, so a shift doesn't show that its peak could be seen. A small v is a vacancy.", "lab_check": "This method missed its lab check, whose mark was a mean miss of 25%. On 36 shifts of a host's atom with one or two known bonds changed, r²SCAN's mean miss was 0.63 eV, or 56% of the measured shifts' mean size (59% in HSE06 and 52% in PBEsol). Of the 34 that were measured at 0.3 eV or more, it gave 33 the right sign and 1 almost no shift, but it gave the smaller shift of Si–H in silicon the wrong sign. All are lines of O, C, Si, Ge or As, so no metal's line was checked, and none was measured at a lone defect in a bulk crystal. They are of the same bond at a surface, at an interface or in a film, where its strain, screening and charge differ. Our shift was too large in 13 of the 14 where our defect was charged (mostly O–H), and too small in 15 of the 22 where it was neutral. On 6 shifts between two forms of a guest, mostly in heavily doped or implanted samples, r²SCAN's mean miss was 2.55 eV (89%), with every sign right. Most of that miss is from two shifts in SiO₂ between forms of opposite charge, which it made about 2.5 times too large.", "known_error": "In our tests in r²SCAN, a cell about twice as large moved 35 shifts at 16 charged defects by a mean 0.02 eV (1.5% of their mean size) and at most 0.08, and 12 shifts at 6 neutral ones by a mean 0.04 eV (6%) and at most 0.15, at a deep defect in silicon. A cutoff of 600 eV with harder PAW files for the light elements moved 20 shifts by a mean 0.01 eV (0.7%). Like atoms' core levels in the perfect cells differ by up to 0.04 eV, and mostly by under 0.01, so a shift of under 0.1 eV means little. Searching 61 defects again, with three times the random moves, found a lower state at 7 of their 183 stable charges (4%).", "notes": ["H has no core level.", "With one k-point, atoms that should be alike beside a deep defect in silicon can differ in their places and shifts, and the most shifted of them is the one given. This host's narrow gap probably gives it the same error.", "In our tests on a few gas molecules, the frozen core of this PAW file for P made P 2p shifts about 8% larger than all-electron ΔSCF's in PySCF."], "lines": [{"line": "C 1s", "atom": "C2", "which": "the defect's own C", "neighbours_in_r²SCAN": "1 H at 1.11 Å and 3 In at 2.22 Å", "Bader_charge_in_r²SCAN_e": -0.75, "against": "the line of C_P(-1) in the same crystal", "shift_eV": {"r²SCAN": 0.43, "HSE06": 0.38, "PBEsol": 0.31}, "agreement_between_methods": "The three methods agree on the sign. They span 0.12 eV, or 32% of their mean size.", "parts_in_r²SCAN_eV": {"initial_state": 0.12, "screening": 0.31}, "alignment_and_images_included_in_r²SCAN_eV": 0.18, "reference_sites_in_r²SCAN": [{"neighbours": "4 In at 2.23 Å", "Bader_charge_e": -1.15}]}, {"line": "In 3d", "atom": "In4", "which": "the In whose bonds the defect changes most, or one of several such, which is on or near a site of its own, 2.2 Å from the nearest part of the defect", "neighbours_in_r²SCAN": "1 C at 2.22 Å and 3 P at 2.58 to 2.60 Å", "Bader_charge_in_r²SCAN_e": 0.9, "against": "the line of In in the perfect crystal", "shift_eV": {"r²SCAN": -0.23, "HSE06": -0.24, "PBEsol": -0.21}, "agreement_between_methods": "The three methods agree on the sign. They span 0.03 eV, or 13% of their mean size.", "parts_in_r²SCAN_eV": {"initial_state": -0.29, "screening": 0.06}, "alignment_and_images_included_in_r²SCAN_eV": -0.02, "reference_sites_in_r²SCAN": [{"neighbours": "4 P at 2.56 Å", "Bader_charge_e": 0.82}]}, {"line": "P 2p", "atom": "P8", "which": "of the P at and around the defect, the one with the largest initial-state shift, which is on or near a site of its own, 3.6 Å from the nearest part of the defect", "neighbours_in_r²SCAN": "4 In at 2.50 to 2.59 Å", "Bader_charge_in_r²SCAN_e": -0.82, "against": "the line of P in the perfect crystal", "shift_eV": {"r²SCAN": 0.2, "HSE06": 0.21, "PBEsol": 0.18}, "agreement_between_methods": "The three methods agree on the sign. They span 0.03 eV, or 15% of their mean size.", "parts_in_r²SCAN_eV": {"initial_state": 0.21, "screening": -0.01}, "alignment_and_images_included_in_r²SCAN_eV": -0.02, "reference_sites_in_r²SCAN": [{"neighbours": "4 In at 2.56 Å", "Bader_charge_e": -0.82}]}], "structure_in_r²SCAN": {"shape": "One H lies between the sites, with 1 C at 1.11 Å and 1 In at 2.22 Å. One C lies on a 4-fold site of P, with 1 H at 1.11 Å and 3 In at 2.22 Å. Those two atoms are 1.11 Å apart.", "largest_force_eV_per_Å": 0.02, "triplet_above_the_closed_shell_at_this_structure_and_k_point_eV": 1.68, "nearest_and_most_shifted_atoms": {"columns": "atom, x, y and z (Å from the defect's middle), Bader charge (e), and initial-state shift (eV; C 1s, In 3d and P 2p) from its own site in the perfect crystal, or for one of the defect's own atoms from its reference. The initial-state shifts of In are rough here, with the d shell frozen, which has moved them by up to 0.6 eV, or more than their size", "rows": ["H1 0.323 0.320 -0.318 -0.21 –", "C2 -0.323 -0.320 0.318 -0.75 +0.12", "In3 -1.530 -1.526 -1.102 +0.90 -0.27", "In4 -1.531 1.099 1.525 +0.90 -0.27", "In5 1.597 1.603 -1.607 +0.81 +0.67", "In6 1.096 -1.528 1.527 +0.90 -0.27", "P7 2.827 2.830 0.199 -0.82 +0.21", "P8 2.827 -0.202 -2.833 -0.82 +0.21", "P9 -0.207 2.832 -2.834 -0.82 +0.21", "P10 -3.112 -3.107 0.176 -0.83 -0.13", "P11 -0.184 -3.109 3.107 -0.83 -0.13", "P12 -3.112 -0.180 3.106 -0.83 -0.13", "P13 -0.198 2.721 3.061 -0.83 -0.05", "P14 2.717 -3.064 0.192 -0.83 -0.05", "P15 2.718 -0.194 3.062 -0.83 -0.05", "P16 -3.067 2.721 0.193 -0.83 -0.05"]}, "references": {"C_P(-1)": "One C lies on a 4-fold site of P, with 4 In at 2.23 Å."}, "primitive_cell_Å": ["2.9534 -2.9534 0.0000", "-2.9534 0.0000 -2.9533", "2.9534 2.9534 0.0000"], "supercell_matrix": [[-3, -6, -3], [-3, 0, 3], [-3, 0, -3]], "nearest_image_Å": 17.7}, "run_times": ["r²SCAN relaxation in VASP, with core levels and a triplet's single point, 2 runs (216 to 217 atoms): 1,358 to 1,791 s each on 16 vCPUs (AMD EPYC).", "r²SCAN relaxation of the perfect cell in VASP, with core levels (216 atoms): 463 s on 16 vCPUs (Intel Xeon).", "r²SCAN single point in VASP, and its Bader charges in critic2, 3 runs (216 to 217 atoms): 436 to 872 s each on 16 vCPUs (AMD EPYC, Intel Xeon).", "r²SCAN single points without a core hole and with each, in VASP, from a semilocal warm-up, 5 runs (216 to 217 atoms): 1,281 to 2,132 s each on 16 vCPUs (AMD EPYC, Intel Xeon).", "HSE06 single point without a core hole, in VASP, from a semilocal warm-up, 5 runs (216 to 217 atoms): 1,694 to 3,088 s each on 16 vCPUs (AMD EPYC, Intel Xeon).", "HSE06 single point with a core hole, in VASP, from a semilocal warm-up, 6 runs (216 to 217 atoms): 2,202 to 3,006 s each on 16 vCPUs (AMD EPYC, Intel Xeon).", "PBEsol single points without a core hole and with each, in VASP, from a semilocal warm-up, 5 runs (216 to 217 atoms): 497 to 1,680 s each on 16 vCPUs (AMD EPYC, Intel Xeon).", "PBEsol single point without a core hole, in VASP, from a semilocal warm-up (216 atoms): 196 s on 16 vCPUs (Intel Xeon)."]}